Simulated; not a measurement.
{"property": "XPS core-level shifts at a defect", "host": "rhombohedral LaAlO₃", "formula": "LaAlO3", "space_group": "R-3c", "defect": "an interstitial H next to an interstitial H", "symbol": "H_i–H_i(+2)", "charge": 2, "series": ["Core-level shifts of the host's atoms around an interstitial guest next to an interstitial H in rhombohedral LaAlO₃"], "method": "Every value is calculated by DFT, and not measured, in the plane-wave PAW program VASP 6.6.1. The cell has 160 sites, on a lattice from r²SCAN in our DFT code, with one mean-value k-point, a cutoff of 410 eV and the PAW files Al_GW, H, La and O. The start is the lowest state of this charge in an earlier search of many sites, shapes and spins, in r²SCAN and HSE06. Its relaxation is in the meta-GGA r²SCAN, as a closed shell. That state's bonds, charges and core levels are used to choose at most three atoms, within 5.5 Å of the defect. On that structure, r²SCAN, the screened hybrid HSE06 and the GGA PBEsol give each one's binding energy as the difference of two total energies (ΔSCF), without and with a whole core hole. Its electron leaves the cell, the valence electrons relax, and the atoms and the other core electrons are held. The hole has no spin, and there is no spin–orbit coupling. Such an energy holds a constant of the PAW file, so only its shift is given, from a reference in the same supercell. Our own code aligns each cell with the perfect one by its far atoms' core levels, and takes out the potential of a charged defect's images, as Kumagai and Oba's point charges (Phys. Rev. B 89, 195205) in the crystal's calculated static permittivity. Bader charges are from critic2, with the smooth valence density summed in the whole density's basins, so they can differ from all-electron ones. The warm-ups start from neutral atoms' density, which in a charged cell draws a harmless warning from VASP's mixer (BRMIX).", "definitions": "A positive shift is to a higher binding energy. It's that between two peaks of one sample, with one Fermi level, in the limit of few defects. A defect that moves the Fermi level also moves all the peaks together, which isn't counted. A charged defect's own potential is counted, with no screening by free carriers or by a nearby defect of the other sign. The initial-state part is from the Kohn–Sham core level in the ground state, and the screening part is the rest, which is negative where the electrons screen the hole better than at the reference. The final state is the one that an SCF with a closed shell reached, and there are no satellites, widths or intensities. Few atoms lie beside a dilute defect, so a shift doesn't show that its peak could be seen. A small v is a vacancy.", "lab_check": "This method missed its lab check, whose mark was a mean miss of 25%. On 36 shifts of a host's atom with one or two known bonds changed, r²SCAN's mean miss was 0.63 eV, or 56% of the measured shifts' mean size (59% in HSE06 and 52% in PBEsol). Of the 34 that were measured at 0.3 eV or more, it gave 33 the right sign and 1 almost no shift, but it gave the smaller shift of Si–H in silicon the wrong sign. All are lines of O, C, Si, Ge or As, so no metal's line was checked, and none was measured at a lone defect in a bulk crystal. They are of the same bond at a surface, at an interface or in a film, where its strain, screening and charge differ. Our shift was too large in 13 of the 14 where our defect was charged (mostly O–H), and too small in 15 of the 22 where it was neutral. On 6 shifts between two forms of a guest, mostly in heavily doped or implanted samples, r²SCAN's mean miss was 2.55 eV (89%), with every sign right. Most of that miss is from two shifts in SiO₂ between forms of opposite charge, which it made about 2.5 times too large.", "known_error": "In our tests in r²SCAN, a cell about twice as large moved 35 shifts at 16 charged defects by a mean 0.02 eV (1.5% of their mean size) and at most 0.08, and 12 shifts at 6 neutral ones by a mean 0.04 eV (6%) and at most 0.15, at a deep defect in silicon. A cutoff of 600 eV with harder PAW files for the light elements moved 20 shifts by a mean 0.01 eV (0.7%). Like atoms' core levels in the perfect cells differ by up to 0.04 eV, and mostly by under 0.01, so a shift of under 0.1 eV means little. Searching 61 defects again, with three times the random moves, found a lower state at 7 of their 183 stable charges (4%).", "notes": ["H has no core level.", "In our tests on a few gas molecules, the frozen core of this PAW file for Al put two Al 2p shifts a mean 0.15 eV (12%) off all-electron ΔSCF's in PySCF."], "lines": [{"line": "O 1s", "atom": "O3", "which": "an O that is bonded to H, and is on or near a site of its own, 1.0 Å from the nearest part of the defect", "neighbours_in_r²SCAN": "1 H at 0.98 Å, 2 Al at 1.96 to 2.03 Å and 4 La at 2.59 to 3.03 Å", "Bader_charge_in_r²SCAN_e": -1.49, "against": "the line of O in the perfect crystal", "shift_eV": {"r²SCAN": 2.63, "HSE06": 2.64, "PBEsol": 2.41}, "agreement_between_methods": "The three methods agree on the sign. They span 0.23 eV, or 9% of their mean size.", "parts_in_r²SCAN_eV": {"initial_state": 2.06, "screening": 0.57}, "alignment_and_images_included_in_r²SCAN_eV": 0.26, "reference_sites_in_r²SCAN": [{"neighbours": "2 Al at 1.90 Å and 4 La at 2.52 to 2.85 Å", "Bader_charge_e": -1.55}]}, {"line": "Al 2p", "atom": "Al7", "which": "of the Al at and around the defect, the one with the largest initial-state shift, which is on or near a site of its own, 2.0 Å from the nearest part of the defect", "neighbours_in_r²SCAN": "6 O at 1.82 to 2.03 Å", "Bader_charge_in_r²SCAN_e": 2.51, "against": "the line of Al in the perfect crystal", "shift_eV": {"r²SCAN": 0.49, "HSE06": 0.5, "PBEsol": 0.46}, "agreement_between_methods": "The three methods agree on the sign. They span 0.04 eV, or 8% of their mean size.", "parts_in_r²SCAN_eV": {"initial_state": 0.48, "screening": 0.01}, "alignment_and_images_included_in_r²SCAN_eV": 0.25, "reference_sites_in_r²SCAN": [{"neighbours": "6 O at 1.90 Å", "Bader_charge_e": 2.52}]}], "structure_in_r²SCAN": {"shape": "One H lies between the sites, with 1 O at 0.98 Å. One H lies between the sites, with 1 O at 0.98 Å. Those two atoms are 2.23 Å apart.", "largest_force_eV_per_Å": 0.02, "triplet_above_the_closed_shell_at_this_structure_and_k_point_eV": 4.52, "nearest_and_most_shifted_atoms": {"columns": "atom, x, y and z (Å from the defect's middle), Bader charge (e), and initial-state shift (eV; Al 2p, La 3d and O 1s) from its own site in the perfect crystal, or for one of the defect's own atoms from its reference", "rows": ["H1 0.903 0.403 -0.519 +0.61 –", "H2 -0.903 -0.403 0.519 +0.61 –", "O3 1.456 0.906 -1.155 -1.49 +2.06", "O4 -1.454 -0.907 1.156 -1.49 +2.05", "O5 -1.127 0.562 -0.924 -1.54 +0.56", "O6 1.130 -0.563 0.927 -1.54 +0.56", "Al7 -2.786 0.039 -0.046 +2.51 +0.48", "Al8 2.787 -0.040 0.048 +2.51 +0.48", "Al9 -0.053 1.568 -2.216 +2.52 +0.46", "Al10 0.055 -1.569 2.217 +2.52 +0.46", "La11 0.022 -1.757 -1.241 +2.12 +0.11", "La12 -0.021 1.757 1.243 +2.12 +0.11", "O13 -2.572 1.541 1.102 -1.56 +0.27", "O14 2.573 -1.542 -1.101 -1.56 +0.27", "O15 -2.793 -1.549 -1.083 -1.56 +0.26", "O16 2.794 1.549 1.084 -1.56 +0.26"]}, "primitive_cell_Å": ["-2.6844 1.5498 4.3704", "-2.6844 -1.5498 -4.3704", "0.0000 -3.0997 4.3704"], "supercell_matrix": [[-1, 1, -1], [-1, 1, 3], [3, 1, -1]], "nearest_image_Å": 13.1}, "run_times": ["r²SCAN relaxation in VASP, with core levels and a triplet's single point (162 atoms): 5,026 s on 16 vCPUs (Intel Xeon).", "r²SCAN relaxation of the perfect cell in VASP, with core levels (160 atoms): 335 s on 16 vCPUs (Intel Xeon).", "r²SCAN single point in VASP, and its Bader charges in critic2, 2 runs (160 to 162 atoms): 338 to 857 s each on 16 vCPUs (AMD EPYC, Intel Xeon).", "r²SCAN single points without a core hole and with each, in VASP, from a semilocal warm-up, 3 runs (160 to 162 atoms): 584 to 3,039 s each on 16 vCPUs (AMD EPYC, Intel Xeon).", "HSE06 single point without a core hole, in VASP, from a semilocal warm-up, 2 runs (160 to 162 atoms): 1,533 to 1,939 s each on 16 vCPUs (AMD EPYC).", "HSE06 single point with a core hole, in VASP, from a semilocal warm-up, 4 runs (160 to 162 atoms): 1,308 to 2,505 s each on 16 vCPUs (AMD EPYC, Intel Xeon).", "PBEsol single points without a core hole and with each, in VASP, from a semilocal warm-up, 3 runs (160 to 162 atoms): 439 to 671 s each on 16 vCPUs (AMD EPYC).", "PBEsol single point without a core hole, in VASP, from a semilocal warm-up (160 atoms): 353 s on 16 vCPUs (AMD EPYC)."]}